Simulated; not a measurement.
{"material": "Sb(0001) on Pd₂Si(10−11) (Fe₂P structure)", "family": "metal films on silicides and a germanide", "design": {"metal": "Sb(0001)", "substrate": "Pd2Si(10-11)"}, "interface": "Sb(0001) on Pd₂Si(10−11) (Fe₂P structure)", "metal_structure": "α-arsenic", "model": "A clean film on a clean face, at 0 K. It is strained to a common cell with at least six of its atoms to a layer, and never to a smaller one or a multiple of that, even where the two lattices match, so it usually meets the face at many different sites. The work of adhesion is the work to part them, or twice the metal's surface energy if that is less. The contact angle follows from it by the Young–Dupré equation.", "method": "r²SCAN+rVV10 with PAW at 450 eV, in the DFT code. The learned potential PET-MAD searched for the face's reconstruction and the film's placing, and DFT relaxed the lowest that it found, with the ceramic's lower half held and the film's outer layers rigid. There is no dipole correction. Each material's crystal and surface energy, and an insulator's band edges, were calculated once beforehand, and aren't among this design's timed runs.", "check_against_measurements": {"summary": "No measurement of wetting was found for these crystals, so the values are unchecked. On insulating oxides and halides, the same method's changes were 0.73 J/m² off, against 0.84 for predicting none.", "properties": {}}, "work_of_adhesion_J_per_m2": 0.6, "work_to_part_J_per_m2": 1.18, "work_to_part_before_sides_relax_J_per_m2": 1.45, "work_to_part_by_PET_MAD_J_per_m2": 0.86, "given_back_as_sides_relax_J_per_m2": {"film": 0.13, "ceramic": 0.15}, "contact_angle_degrees": 0, "metal_surface_energy_J_per_m2": 0.3, "ceramic_surface_energy_mean_of_both_faces_J_per_m2": 1.93, "first_layer_above_highest_ceramic_atom_angstrom": 1.65, "first_layer_to_nearest_ceramic_atom": {"Sb–Pd": {"least_angstrom": 2.56, "mean_angstrom": 2.69, "film_atoms": 8, "film_atoms_near_the_least": 8, "near_means_within_angstrom": 0.35}, "Sb–Si": {"least_angstrom": 2.85, "mean_angstrom": 3.44, "film_atoms": 8, "film_atoms_near_the_least": 2, "near_means_within_angstrom": 0.35}}, "in_the_top_angstrom_of_a_cell_of_the_bare_face": "2 Pd and 2 Si", "area_angstrom2": 127.7, "film_principal_strains": [0.0296, -0.0443], "angle_as_laid_between_film_shortest_in_plane_bond_and_face_shortest_repeat_degrees": 22.2, "k_mesh": [4, 2, 1], "crystals": ["Pd₂Si is indexed in P-62m, with a = 6.460 Å, c = 3.479 Å, as DFT relaxed it. It started from the Crystallography Open Database's entry 9017376, which PET-MAD relaxed first.", "Sb is indexed in R-3m, with a = 4.328 Å, c = 11.344 Å, as DFT relaxed it. It started from the Crystallography Open Database's entry 9009655, which PET-MAD relaxed first."], "structure_relaxed_by_PET_MAD": {"cell_angstrom": [[-4.493, 5.801, 0.0], [-13.025, -11.601, 0.0], [0.0, 0.0, 30.368]], "elements": ["Pd", "Pd", "Pd", "Pd", "Pd", "Pd", "Pd", "Pd", "Pd", "Si", "Si", "Si", "Pd", "Pd", "Pd", "Si", "Si", "Si", "Si", "Si", "Si", "Pd", "Pd", "Pd", "Pd", "Pd", "Pd", "Pd", "Pd", "Pd", "Pd", "Pd", "Pd", "Pd", "Pd", "Pd", "Si", "Si", "Si", "Pd", "Pd", "Pd", "Si", "Si", "Si", "Si", "Si", "Si", "Pd", "Pd", "Pd", "Pd", "Pd", "Pd", "Pd", "Pd", "Pd", "Pd", "Pd", "Pd", "Pd", "Pd", "Pd", "Si", "Si", "Si", "Pd", "Pd", "Pd", "Si", "Si", "Si", "Si", "Si", "Si", "Pd", "Pd", "Pd", "Pd", "Pd", "Pd", "Sb", "Sb", "Sb", "Sb", "Sb", "Sb", "Sb", "Sb", "Sb", "Sb", "Sb", "Sb", "Sb", "Sb", "Sb", "Sb", "Sb", "Sb", "Sb", "Sb", "Sb", "Sb", "Sb", "Sb", "Sb", "Sb", "Sb", "Sb", "Sb", "Sb", "Sb", "Sb", "Sb", "Sb", "Sb", "Sb", "Sb", "Sb", "Sb", "Sb", "Sb", "Sb", "Sb", "Sb", "Sb", "Sb", "Sb", "Sb"], "positions_angstrom": [[-10.584, -0.358, 5.5], [-13.428, -6.158, 5.5], [-3.247, -0.358, 5.5], [-15.764, -4.524, 5.825], [-5.583, 1.277, 5.825], [-8.427, -4.524, 5.825], [-11.185, -4.386, 6.166], [-14.029, -10.186, 6.166], [-8.341, 1.415, 6.166], [-9.874, -2.426, 6.376], [-12.718, -8.227, 6.376], [-7.03, 3.374, 6.376], [-12.352, -1.913, 6.878], [-15.196, -7.713, 6.878], [-5.015, -1.913, 6.878], [-13.469, -4.127, 6.707], [-3.288, 1.673, 6.707], [-6.132, -4.127, 6.707], [-9.772, -5.986, 7.255], [-17.109, -5.986, 7.255], [-6.928, -0.186, 7.255], [-10.565, -8.22, 7.457], [-4.877, 3.381, 7.457], [-7.721, -2.42, 7.457], [-9.458, -0.333, 8.05], [-12.302, -6.134, 8.05], [-2.121, -0.333, 8.05], [-15.016, -5.309, 8.306], [-4.834, 0.491, 8.306], [-7.678, -5.309, 8.306], [-10.018, -3.676, 8.591], [-12.862, -9.477, 8.591], [-7.174, 2.124, 8.591], [-12.799, -3.565, 9.062], [-2.618, 2.236, 9.062], [-5.462, -3.565, 9.062], [-11.46, -1.576, 9.264], [-14.304, -7.376, 9.264], [-4.123, -1.576, 9.264], [-9.507, -6.903, 9.807], [-3.864, 4.732, 9.735], [-6.667, -1.106, 9.784], [-10.644, -9.12, 9.774], [-4.972, 2.459, 9.761], [-7.807, -3.361, 9.798], [-11.451, -5.176, 10.217], [-1.314, 0.632, 10.294], [-8.604, 0.624, 10.219], [-9.355, -1.636, 10.566], [-12.215, -7.428, 10.579], [-2.063, -1.659, 10.546], [-14.13, -5.411, 10.867], [-3.946, 0.418, 10.904], [-6.789, -5.41, 10.938], [-12.251, -10.254, 11.208], [-6.586, 1.298, 11.273], [-9.448, -4.495, 11.303], [-11.666, -2.804, 11.603], [-14.522, -8.674, 11.685], [-4.341, -2.9, 11.624], [-9.899, -8.695, 12.142], [-4.233, 3.067, 12.044], [-7.088, -2.854, 12.134], [-8.628, -6.608, 12.286], [-15.966, -6.541, 12.221], [-5.774, -0.81, 12.275], [-8.198, -0.406, 12.956], [-11.03, -6.273, 12.972], [-0.94, -0.261, 12.766], [-9.424, -2.584, 12.883], [-12.332, -8.401, 12.876], [-6.564, 3.196, 12.866], [-12.753, -4.609, 12.696], [-2.825, 1.299, 12.923], [-5.462, -4.563, 12.855], [-10.99, -0.845, 13.462], [-13.862, -6.564, 13.431], [-3.616, -0.881, 13.365], [-15.995, -4.639, 13.84], [-5.42, 1.274, 13.808], [-8.662, -4.647, 13.956], [-17.568, -8.496, 15.734], [-18.083, -4.023, 15.565], [-20.58, -11.249, 15.502], [-21.353, -6.844, 15.915], [-24.195, -13.953, 15.657], [-24.048, -9.762, 15.301], [-27.379, -17.045, 15.842], [-28.087, -12.656, 15.572], [-20.508, -4.487, 17.368], [-16.759, -5.937, 17.316], [-23.831, -7.403, 17.213], [-19.906, -8.907, 17.332], [-26.912, -10.225, 16.619], [-23.066, -11.747, 17.192], [-30.344, -13.284, 17.288], [-26.532, -14.551, 17.231], [-19.135, -6.587, 19.576], [-15.26, -8.037, 19.576], [-22.391, -9.487, 19.576], [-18.516, -10.937, 19.576], [-25.648, -12.387, 19.576], [-21.773, -13.838, 19.576], [-28.904, -15.288, 19.576], [-25.029, -16.738, 19.576], [-17.637, -8.52, 21.087], [-18.256, -4.17, 21.087], [-20.894, -11.421, 21.087], [-21.512, -7.07, 21.087], [-24.15, -14.321, 21.087], [-24.768, -9.97, 21.087], [-27.406, -17.221, 21.087], [-28.025, -12.871, 21.087], [-20.633, -4.653, 23.358], [-16.758, -6.104, 23.358], [-23.889, -7.554, 23.358], [-20.014, -9.004, 23.358], [-27.145, -10.454, 23.358], [-23.271, -11.904, 23.358], [-30.402, -13.354, 23.358], [-26.527, -14.804, 23.358], [-19.135, -6.587, 24.868], [-15.26, -8.037, 24.868], [-22.391, -9.487, 24.868], [-18.516, -10.937, 24.868], [-25.648, -12.387, 24.868], [-21.773, -13.838, 24.868], [-28.904, -15.288, 24.868], [-25.029, -16.738, 24.868]]}, "structure_relaxed_by_DFT": {"cell_angstrom": [[-4.493, 5.801, 0.0], [-13.025, -11.601, 0.0], [0.0, 0.0, 30.368]], "elements": ["Pd", "Pd", "Pd", "Pd", "Pd", "Pd", "Pd", "Pd", "Pd", "Si", "Si", "Si", "Pd", "Pd", "Pd", "Si", "Si", "Si", "Si", "Si", "Si", "Pd", "Pd", "Pd", "Pd", "Pd", "Pd", "Pd", "Pd", "Pd", "Pd", "Pd", "Pd", "Pd", "Pd", "Pd", "Si", "Si", "Si", "Pd", "Pd", "Pd", "Si", "Si", "Si", "Si", "Si", "Si", "Pd", "Pd", "Pd", "Pd", "Pd", "Pd", "Pd", "Pd", "Pd", "Pd", "Pd", "Pd", "Pd", "Pd", "Pd", "Si", "Si", "Si", "Pd", "Pd", "Pd", "Si", "Si", "Si", "Si", "Si", "Si", "Pd", "Pd", "Pd", "Pd", "Pd", "Pd", "Sb", "Sb", "Sb", "Sb", "Sb", "Sb", "Sb", "Sb", "Sb", "Sb", "Sb", "Sb", "Sb", "Sb", "Sb", "Sb", "Sb", "Sb", "Sb", "Sb", "Sb", "Sb", "Sb", "Sb", "Sb", "Sb", "Sb", "Sb", "Sb", "Sb", "Sb", "Sb", "Sb", "Sb", "Sb", "Sb", "Sb", "Sb", "Sb", "Sb", "Sb", "Sb", "Sb", "Sb", "Sb", "Sb", "Sb", "Sb"], "positions_angstrom": [[-10.584, -0.358, 5.5], [-13.428, -6.158, 5.5], [-3.247, -0.358, 5.5], [-15.764, -4.524, 5.825], [-5.583, 1.277, 5.825], [-8.427, -4.524, 5.825], [-11.185, -4.386, 6.166], [-14.029, -10.186, 6.166], [-8.341, 1.415, 6.166], [-9.874, -2.426, 6.376], [-12.718, -8.227, 6.376], [-7.03, 3.374, 6.376], [-12.352, -1.913, 6.878], [-15.196, -7.713, 6.878], [-5.015, -1.913, 6.878], [-13.469, -4.127, 6.707], [-3.288, 1.673, 6.707], [-6.132, -4.127, 6.707], [-9.772, -5.986, 7.255], [-17.109, -5.986, 7.255], [-6.928, -0.186, 7.255], [-10.565, -8.22, 7.457], [-4.877, 3.381, 7.457], [-7.721, -2.42, 7.457], [-9.458, -0.333, 8.05], [-12.302, -6.134, 8.05], [-2.121, -0.333, 8.05], [-15.016, -5.309, 8.306], [-4.834, 0.491, 8.306], [-7.678, -5.309, 8.306], [-10.018, -3.676, 8.591], [-12.862, -9.477, 8.591], [-7.174, 2.124, 8.591], [-12.799, -3.565, 9.062], [-2.618, 2.236, 9.062], [-5.462, -3.565, 9.062], [-11.46, -1.576, 9.264], [-14.304, -7.376, 9.264], [-4.123, -1.576, 9.264], [-9.51, -6.889, 9.785], [-3.836, 4.698, 9.775], [-6.662, -1.109, 9.789], [-10.651, -9.142, 9.761], [-4.957, 2.453, 9.775], [-7.812, -3.35, 9.785], [-11.421, -5.187, 10.176], [-1.272, 0.609, 10.205], [-8.561, 0.621, 10.15], [-9.341, -1.6, 10.551], [-12.183, -7.428, 10.521], [-2.023, -1.646, 10.531], [-14.172, -5.422, 10.861], [-3.928, 0.413, 10.884], [-6.83, -5.41, 10.907], [-12.31, -10.246, 11.209], [-6.591, 1.322, 11.234], [-9.46, -4.447, 11.269], [-11.666, -2.713, 11.582], [-14.514, -8.486, 11.611], [-4.332, -2.772, 11.589], [-9.924, -8.658, 12.083], [-4.224, 2.947, 12.123], [-7.094, -2.849, 12.138], [-8.645, -6.576, 12.248], [-15.991, -6.556, 12.232], [-5.801, -0.793, 12.243], [-8.172, -0.391, 12.993], [-11.062, -6.208, 12.864], [-0.863, -0.391, 12.825], [-9.439, -2.531, 12.879], [-12.333, -8.353, 12.852], [-6.642, 3.263, 12.85], [-12.757, -4.536, 12.625], [-2.518, 1.3, 12.708], [-5.414, -4.551, 12.707], [-11.006, -0.753, 13.442], [-13.848, -6.486, 13.415], [-3.649, -0.708, 13.348], [-15.965, -4.619, 13.787], [-5.743, 1.249, 13.837], [-8.729, -4.647, 13.915], [-17.551, -8.453, 15.533], [-18.062, -4.012, 15.448], [-20.685, -11.258, 15.595], [-21.397, -6.784, 15.883], [-24.071, -13.883, 15.635], [-24.113, -9.767, 15.236], [-27.359, -17.003, 15.792], [-27.956, -12.541, 15.413], [-20.5, -4.431, 17.234], [-16.759, -5.921, 17.221], [-23.829, -7.366, 17.211], [-19.863, -8.826, 17.21], [-26.838, -10.162, 16.634], [-23.132, -11.678, 17.239], [-30.266, -13.24, 17.118], [-26.482, -14.482, 17.076], [-19.098, -6.574, 19.46], [-15.223, -8.024, 19.46], [-22.354, -9.474, 19.46], [-18.48, -10.924, 19.46], [-25.611, -12.374, 19.46], [-21.736, -13.824, 19.46], [-28.867, -15.274, 19.46], [-24.992, -16.724, 19.46], [-17.6, -8.507, 20.971], [-18.219, -4.157, 20.971], [-20.857, -11.407, 20.971], [-21.475, -7.057, 20.971], [-24.113, -14.308, 20.971], [-24.732, -9.957, 20.971], [-27.369, -17.208, 20.971], [-27.988, -12.857, 20.971], [-20.596, -4.64, 23.242], [-16.721, -6.09, 23.242], [-23.852, -7.54, 23.242], [-19.977, -8.99, 23.242], [-27.108, -10.441, 23.242], [-23.234, -11.891, 23.242], [-30.365, -13.341, 23.242], [-26.49, -14.791, 23.242], [-19.098, -6.574, 24.752], [-15.223, -8.024, 24.752], [-22.354, -9.474, 24.752], [-18.48, -10.924, 24.752], [-25.611, -12.374, 24.752], [-21.736, -13.824, 24.752], [-28.867, -15.274, 24.752], [-24.992, -16.724, 24.752]]}, "work_of_adhesion_is_capped": "The calculated work to part is larger than the metal's own work of cohesion, so the work of adhesion is the latter. The work to part is the interface's, and a margin of under about 0.1 J/m² doesn't settle which would break first.", "notes_on_the_results": {"warnings": ["The ceramic's top, from which the height is taken, is at its highest Pd, and 0.27 Å above the bare face's. Of the atoms in its outer 1 Å, 7 of 9 Pd have risen by 0.12 to 0.40 Å and 3 of 6 Si have sunk by 0.38 to 0.47 Å. The rest have kept their heights within 0.1 Å."]}, "run_times": ["search of a film's placings with PET-MAD (129 atoms): 102 s on 16 vCPUs (AMD EPYC).", "r²SCAN+rVV10 relaxation of a slab, 5 runs (48 to 129 atoms): 40 to 984 s each on 16 vCPUs (AMD EPYC)."]}